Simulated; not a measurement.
{"formula": "Ca2Pd2Cu", "space_group": "Fdd2", "property": "Bader charges", "method": {"name": "r²SCAN, with Bader's analysis of the density", "program": "our DFT code", "known_error": "In our tests on over 100 crystals, our DFT code's and VASP's mean charges of an element differed by 0.01 e in the median, and by about 0.3 e at most, in perchlorates, where our DFT code's match a calculation with all the electrons."}, "notes": ["A Bader charge is not an oxidation state: in a salt it's usually smaller, and in an alloy it also counts how the atoms share the space.", "Our own script averages the atoms' charges, and gives any maximum of the density on a bond between two like atoms of a non-metal or metalloid to those atoms.", "Electrons between the atoms, as in an electride, count as an atom's unless the density has a maximum there."], "caution": "The crystal's structure or ground state is in some doubt; see the notes after the results.", "values": {"mean_charges_e": {"Ca": 1.35, "Pd": -1.13, "Cu": -0.43}, "mean_basin_volumes_Å3": {"Ca": 14.5, "Pd": 26.7, "Cu": 20.8}}, "structure": {"cell": {"a": 9.693, "b": 15.383, "c": 5.54}, "sites": [["Ca", "16b", 0.0795, 0.2016, 0], ["Pd", "16b", 0.0782, 0.1265, 0.4995], ["Cu", "8a", 0, 0, 0.2429]], "relaxed_in": "r²SCAN", "starting_structure": "a calculated one, made by putting other elements into a structure from the Materials Project or the Crystallography Open Database and relaxing it with the learned potential PET-OMat"}, "ground_state": {"method": "r²SCAN", "program": "our DFT code", "energy_above_hull_meV_per_atom": 16, "magnetic_order": "none"}, "notes_on_the_results": {"notes": ["The remaining notes are on the crystal's structure and ground state.", "The crystal lies 16 meV per atom above another structure of this formula, one built by analogy with a form of Ca₂Pd₂Ag, in space group Immm."]}, "run_times": {"this_property": ["Our DFT code, r²SCAN single point with Bader charges (10 atoms, 500 k-points): 76 s on 4 vCPUs (Intel Xeon)."]}}